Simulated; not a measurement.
{"formula": "Ti5NbRu4", "space_group": "P4/mmm", "property": "Mössbauer parameters", "of": {"nucleus": "99Ru"}, "method": {"name": "r²SCAN", "program": "dft", "known_error": "In our tests its isomer shifts missed 11 measured ones by 0.06 mm/s on average, of a range of 1.9."}, "notes": ["The parameters are for atoms at rest. Velocities are for the γ ray of 89.4 keV. The coupling is eQVzz, for the excited level's tabulated quadrupole moment Q of +231 mb (Stone, IAEA, INDC(NDS)-0833, 2021). A site's number counts its element's sites in the structure's order.", "The isomer shift is against Ru metal, from the density at the nucleus by a straight line that is fitted to the measured shifts of 11 sites. Four of those are complex ions, which we calculated in salts of our own choice. We haven't compared this nucleus's calculated couplings with measured ones."], "values": {"sites": {"Ru1": {"isomer_shift_mm_per_s": 0.03, "quadrupole_coupling_mm_per_s": -0.01, "Vzz_1e21_V_per_m2": -0.177, "asymmetry": 0, "Vzz_axis": "along c"}, "Ru2": {"isomer_shift_mm_per_s": 0.04, "quadrupole_coupling_mm_per_s": -0.06, "Vzz_1e21_V_per_m2": -0.81, "asymmetry": 0, "Vzz_axis": "along c"}}, "mean_isomer_shift_mm_per_s": 0.04}, "structure": {"cell": {"a": 3.07, "c": 15.937}, "sites": [["Ti", "1a", 0, 0, 0], ["Ti", "2g", 0, 0, 0.1925], ["Ti", "2g", 0, 0, 0.3839], ["Nb", "1d", 0.5, 0.5, 0.5], ["Ru", "2h", 0.5, 0.5, 0.0963], ["Ru", "2h", 0.5, 0.5, 0.2893]], "relaxed_in": "r²SCAN", "starting_structure": "a calculated one from the Alexandria database"}, "ground_state": {"method": "r²SCAN", "program": "dft", "energy_above_hull_meV_per_atom": 16, "magnetic_order": "none"}, "notes_on_the_results": {"notes": ["By Löwdin's projections, Ru1's d orbitals hold 7.43 electrons, and dxy + dx²−y² − (dxz + dyz)/2 − dz² is −0.01, with z along the axis of Vzz; Ru2's d orbitals hold 7.43 electrons, and dxy + dx²−y² − (dxz + dyz)/2 − dz² is −0.01, with z along the axis of Vzz. These counts move charge from anions to cations, so they compare only between sites with like neighbours, and to about 0.03 electron. A positive imbalance makes Vzz more positive, but uneven p orbitals, which aren't counted, often outweigh it."]}, "run_times": {"this_property": ["r²SCAN single point with electric field gradients, 2 runs (10 atoms): 15 s (1,350 k-points) and 19 s (2,646 k-points) on 16 vCPUs (AMD EPYC).", "r²SCAN single point (10 atoms, 576 k-points): 27 s on 4 vCPUs (AMD EPYC).", "Together these used 11 vCPU-minutes."]}}